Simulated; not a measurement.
{"formula": "UPt4Ge12", "space_group": "Im-3", "property": "Bader charges", "method": {"name": "r²SCAN, with Bader's analysis of the density", "program": "our DFT code", "known_error": "In our tests on over 100 crystals, our DFT code's and VASP's mean charges of an element differed by 0.01 e in the median, and by about 0.3 e at most, in perchlorates, where our DFT code's match a calculation with all the electrons."}, "notes": ["A Bader charge is not an oxidation state: in a salt it's usually smaller, and in an alloy it also counts how the atoms share the space.", "Our own script averages the atoms' charges, and gives any maximum of the density on a bond between two like atoms of a non-metal or metalloid to those atoms.", "Electrons between the atoms, as in an electride, count as an atom's unless the density has a maximum there.", "The values leave out spin–orbit coupling.", "The remaining notes are on the crystal's structure and ground state.", "A partly filled 5f shell has several states in r²SCAN, and a calculation can end in one that is up to 0.1 eV per atom above the lowest, with another gap and another ranking of the magnetic orders. In our tests, r²SCAN's volumes for metals with moments on uranium ran from 4% too small to 7% too large.", "DFT can miss strong correlation in the 5f bands of uranium, so the real states at the Fermi level may be quite different.", "r²SCAN can give a metal moments that are too large, or that the real one lacks, and can choose the wrong order."], "caution": "The crystal's structure or ground state is in some doubt; see the notes after the results.", "structure": {"cell": {"a": 8.626}, "sites": [["U", "2a", 0, 0, 0], ["Pt", "8c", 0.25, 0.25, 0.25], ["Ge", "24g", 0, 0.1494, 0.3534]], "relaxed_in": "r²SCAN", "starting_structure": "a calculated one from the Materials Project"}, "values": {"mean_charges_e": {"U": 1.67, "Pt": -1.01, "Ge": 0.2}, "mean_basin_volumes_Å3": {"U": 23.1, "Pt": 21.8, "Ge": 17.6}}, "ground_state": {"method": "r²SCAN", "program": "our DFT code", "energy_above_hull_meV_per_atom": 24, "magnetic_order": "ferromagnetic", "kind_of_order_is_decided_in_this_method": false}, "notes_on_the_results": {"notes": ["The remaining notes are on the crystal's structure and ground state.", "The ground state's moments on uranium are the spins alone, without the orbital moments that spin–orbit coupling brings. The real moments on uranium, and their order, may be quite different, and in many such metals they vanish.", "The magnetic order is undecided, since the lowest states are too close to rank with confidence."]}, "run_times": {"this_property": ["Our DFT code, r²SCAN single point with Bader charges (17 atoms, 256 k-points, spin-polarised): 59 s on 16 vCPUs (AMD EPYC)."]}}